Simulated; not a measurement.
{"formula": "La5Ni2Sn", "space_group": "I4/mcm", "property": "magnetic ground state among collinear orders", "method": {"name": "r²SCAN", "program": "dft", "known_error": "On metals of V to Ni other than oxides and halides in our tests, it told rightly whether a magnet has a net moment or is an antiferromagnet in 82 of 96, made strong magnets' net moments 14% too large on average, and gave moments to 13 of 22 that have no magnetic order. Its competing phases and elements may have used any of our builds. Put on one zero, their energies agreed within 0.13 meV per atom in nine of ten, but about one magnetic run in fifty ended in another state."}, "notes": ["The moments are spins alone, and a site's is that within a sphere whose radius is about 0.4 of its atom's shortest bond.", "A label such as La1 counts that element's sites, in the structure's order.", "The values with spin–orbit coupling rest on a further run, with no atom moved and the spins started along c. All the others leave it out.", "The polarisation is averaged over about 0.1 eV."], "caution": "Some of these results are doubtful; see the notes after them.", "values": {"magnetic_order": "ferromagnetic", "kind_of_order_is_decided_in_this_method": false, "net_moment_μB_per_formula_unit": 0.42, "magnetisation_T": 0.022, "site_moments_μB": {"La1": -0.06, "Ni": 0.07}, "spin_polarisation_at_fermi_level_percent": 8, "with_spin_orbit": {"net_spin_moment_μB_per_formula_unit": 0.6}, "without_it_on_the_same_k_points": {"net_spin_moment_μB_per_formula_unit": 0.6}, "list_of_orders": [{"order": "parallel spins", "energy_meV_per_magnetic_atom": 0}, {"order": "no moments", "energy_meV_per_magnetic_atom": 5.0}]}, "structure": {"cell": {"a": 8.12, "c": 13.801}, "sites": [["La", "4c", 0, 0, 0], ["La", "16l", 0.1567, 0.6567, 0.1359], ["Ni", "8h", 0.3745, 0.8745, 0], ["Sn", "4a", 0, 0, 0.25]], "relaxed_in": "r²SCAN", "starting_structure": "a calculated one from the Alexandria database"}, "ground_state": {"method": "r²SCAN", "program": "dft", "energy_above_hull_meV_per_atom": 30}, "notes_on_the_results": {"notes": ["By their coarse meshes of k-points, the list's energies can be several meV off.", "The magnetic order is undecided, since the lowest states are too close to rank with confidence. One of them has no moments, and the values are for another. DFT often gives a metal weak moments that the real one lacks, so this one's may not be real.", "This is the lowest state found from eight collinear starts. The list's distances and energies, per magnetic atom, are from rougher runs with fewer k-points, on the structure relaxed from parallel spins. With the full k-points, and relaxed only where that promised a gain, the best other state lies 3.2 meV per magnetic atom higher. The atoms that count as magnetic here are 1/5 of the La and all of the Ni.", "Its states at the Fermi level have no value with spin–orbit coupling, since the ground state and the further runs with it and without it don't all have the same net moment, which may or may not be the coupling's doing."]}}